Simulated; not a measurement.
{"formula": "Mn2Fe3Sn(PO4)6", "space_group": "P1", "property": "Mössbauer parameters", "of": {"nucleus": "119Sn"}, "method": {"name": "r²SCAN", "program": "dft", "known_error": "In our tests its isomer shifts missed 27 measured ones by 0.12 mm/s on average, and its splittings were typically a quarter off, and too large for tin(II)."}, "notes": ["The parameters are for atoms at rest. Velocities are for the γ ray of 23.87 keV. They are calculated without the U, on the structure and in the magnetic order that r²SCAN+U gave. The splitting has the sign of eQVzz, for the excited level's tabulated quadrupole moment Q of −132 mb (Stone, IAEA, INDC(NDS)-0833, 2021).", "The hyperfine field rests on the calculated magnetic order, leaves out its orbital and dipolar parts, and isn't given as a value. At Sb in Pd₂MnSb it was 15% too large (Phys. Rev. C 13, OSTI 7362589).", "The isomer shift is against CaSnO₃ or SnO₂, from the density at the nucleus by a straight line that is fitted to the measured shifts of 27 sites. How well it ranks similar crystals hasn't been tested.", "Spin–orbit coupling is left out, which can move the gradients at and beside Sn. In our tests it moved some heavy elements' by next to nothing, and Bi's in Bi₂Se₃ by over half.", "The gradients are those of the magnetic state, whose order, uneven filling of the orbitals or slight distortion can give a site a gradient or an asymmetry that the structure's symmetry forbids.", "The remaining notes are on the crystal's structure and ground state.", "r²SCAN+U can choose the wrong magnetic order, or give one to a crystal that really has none.", "With a U, an order of the d orbitals can distort a crystal far more than it really does."], "caution": "The crystal's structure or ground state is in some doubt; see the notes after the results.", "structure": {"cell": {"a": 8.472, "b": 8.48, "c": 8.607, "alpha": 119.28, "beta": 90.91, "gamma": 119.09}, "sites": [["Mn", "1a", 0, 0, 0], ["Mn", "1a", 0.4939, 0.008, 0.5074], ["Fe", "1a", 0.143, 0.7032, 0.8492], ["Fe", "1a", 0.3567, 0.2958, 0.6493], ["Fe", "1a", 0.8553, 0.2967, 0.1513], ["Sn", "1a", 0.6412, 0.7133, 0.3555], ["P", "1a", 0.0439, 0.8, 0.2476], ["P", "1a", 0.2462, 0.5039, 0.4586], ["P", "1a", 0.4462, 0.2045, 0.9578], ["P", "1a", 0.5502, 0.7935, 0.0381], ["P", "1a", 0.7505, 0.4947, 0.5457], ["P", "1a", 0.9613, 0.2042, 0.7541], ["O", "1a", 0.0021, 0.4262, 0.8216], ["O", "1a", 0.0537, 0.8338, 0.0841], ["O", "1a", 0.0892, 0.3247, 0.2634], ["O", "1a", 0.1122, 0.1729, 0.6837], ["O", "1a", 0.1832, 0.6241, 0.6113], ["O", "1a", 0.2386, 0.9728, 0.4058], ["O", "1a", 0.2466, 0.029, 0.9428], ["O", "1a", 0.3188, 0.3964, 0.5061], ["O", "1a", 0.3941, 0.8183, 0.9922], ["O", "1a", 0.4078, 0.6864, 0.4406], ["O", "1a", 0.4338, 0.1694, 0.7642], ["O", "1a", 0.477, 0.4215, 0.1099], ["O", "1a", 0.5133, 0.5741, 0.8912], ["O", "1a", 0.5634, 0.8361, 0.2379], ["O", "1a", 0.588, 0.3177, 0.5623], ["O", "1a", 0.6056, 0.1869, 0.01], ["O", "1a", 0.6841, 0.6144, 0.5067], ["O", "1a", 0.751, 0.97, 0.0557], ["O", "1a", 0.76, 0.0307, 0.5964], ["O", "1a", 0.8128, 0.3796, 0.3886], ["O", "1a", 0.8899, 0.8335, 0.313], ["O", "1a", 0.9096, 0.6749, 0.7393], ["O", "1a", 0.9479, 0.167, 0.9158], ["O", "1a", 0.994, 0.5745, 0.1804]], "relaxed_in": "r²SCAN+U (U = 1.7 eV on Mn and 2.5 eV on Fe)", "starting_structure": "a calculated one from the Materials Project"}, "values": {"sites": {"Sn": {"isomer_shift_mm_per_s": -0.25, "quadrupole_splitting_mm_per_s": -0.3, "Vzz_1e21_V_per_m2": 3.26, "asymmetry": 0.8, "Vzz_axis": "at 83° to its shortest bond (to O)", "contact_hyperfine_field_T": null}}}, "ground_state": {"method": "r²SCAN+U", "program": "dft", "energy_above_hull_meV_per_atom": 30, "magnetic_order": "ferrimagnetic", "kind_of_order_is_decided_in_this_method": false}, "notes_on_the_results": {"notes": ["At Sn the calculation gives a contact hyperfine field of +8.0 T, counted as positive along the crystal's net spin moment.", "By Löwdin's projections, Sn's valence shell holds 0.75 s and 1.39 p electrons, of which the p orbital along the axis of Vzz holds 0.46 electrons, and the two across it 0.46 each on average. These counts move charge from anions to cations, so they compare only between sites with like neighbours, and to about 0.03 electron. In our tests an imbalance of under 0.2 electron followed the gradient poorly. In a few test crystals an s electron was worth about +3.6 mm/s of shift, and a p electron −0.4.", "The remaining notes are on the crystal's structure and ground state.", "The crystal's relaxation began in space group R3 with 36 atoms in the primitive cell, and didn't keep that symmetry.", "The magnetic order is undecided, since the lowest states are too close to rank with confidence.", "The electrons with a U may settle in several states, and this is the lowest that a search found in this cell.", "The ground state's Fermi level lies about 0.2 eV below a gap of about 2.2 eV, with 1 hole between them for every 36 atoms. A functional without exact exchange, or a high symmetry, can spread out a carrier that the real crystal traps.", "The crystal comes out as a metal with its U, which suits insulators: a U favours moments, and an order of charges or orbitals that would open a gap can be missed."]}, "run_times": {"this_property": ["r²SCAN single point, 3 runs (72 atoms, spin-polarised): from 2.9 min (12 k-points) to 50 min (108 k-points) on 16 vCPUs (AMD EPYC), summing to 95 min.", "r²SCAN single point with electric field gradients, 2 runs (72 atoms, spin-polarised): 25 min (75 k-points) and 37 min (108 k-points) on 16 vCPUs (AMD EPYC).", "Together these used 42 vCPU-hours."]}}